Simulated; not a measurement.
{"material": "amorphous Al₀.₉Sr₀.₁O₁.₄₅ on 4H-SiC", "family": "amorphous insulators on GaN and silicon carbide", "design": {"channel": "4H-SiC", "host": "Al", "guest": "Sr", "share": 0.1, "nitrogen": 0}, "what": "one cell of amorphous Al₀.₉Sr₀.₁O₁.₄₅", "formula": "Al44Sr5O71", "method": "Quenched from the melt with the learned potential PET-MAD, which also gave the vibrations, and relaxed with its cell in r²SCAN (our DFT code). The gap with vibrations is from one snapshot, so its difference from the gap at rest is noisy. A gap is at Γ. It passes over one filled level for every 20 anions, and up to as many empty ones that are spread over fewer than ten atoms. Our DFT code is version 0.2.0, and VASP is version 6.6.1, in our patched build r10. PET-MAD gives forces in two ways, as the gradient of its energy and by a quicker direct prediction, which needn't agree with it. This cell was quenched with the gradient, and the glasses in the method's own check against measurements with the direct forces. The optical permittivity is from r²SCAN in VASP.", "check_against_measurements": {"summary": "Barriers for holes were compared with 18 photoemission values from three groups, mostly of simple oxides on GaN. A change of insulator within one group's values was 0.63 eV off, against 1.03 eV for predicting no change, but among the metal oxides alone it was hardly better than predicting no change. Barriers for electrons failed the same check (1.6 eV off, no better than no change), and oxynitrides, the interface's own dipole and the other properties are unchecked.", "properties": {"barrier for holes": {"bar": "missed, with an error in a change of 0.63 eV, where 0.5 was allowed and predicting no change gives 1.03", "least_change_taken_as_resolved": "0.65 eV"}}, "failed": {"barrier for electrons": "an error in a change of 1.63 eV, against a bar of 0.50 and 1.60 for predicting no change"}}, "known_limit": "Against 12 measured cases on GaN and SiC, ten of this method's conduction edges were within about 0.8 eV, as often high as low. MgO's was about 3 eV too low, and that of an oxide of Al and Ti 1.5 eV too high. So a change in the barrier for electrons between insulators was no better than predicting none.", "caveats": ["By our own rule, a cell is partly crystallised if its cations' strongest Bragg peak is over half a perfect crystal's. Glassy ones have 0.15 to 0.4 of it, and some lie between.", "The hybrid's gaps of these glasses can miss those of real films by about 2 eV either way. Silica's is 9.9 eV against a measured 8.9 (Afanas'ev and Stesmans, 2000), and MgO's barriers on GaN are 2.3 eV for holes and 0.1 for electrons, against a measured 1.2 and 2.8 (Supardan and colleagues, 2019)."], "quench_ps": 14.1, "partly_crystallised": false, "density_g_cm3": 3.205, "optical_permittivity_zz": 2.745, "gap_ev": {"r2scan": 4.238, "hse06": 5.3, "dielectric_dependent_pbe0": 7.173, "dielectric_dependent_pbe0_with_vibrations": 6.94}, "cations": {"Al": {"anions_around": 4.386, "median_bond_angstrom": 1.799}, "Sr": {"anions_around": 7.0, "median_bond_angstrom": 2.613}}, "largest_force_left_ev_angstrom": 0.042, "structure_from_learned_potential": {"lattice_angstrom": [[11.305, 0.0, 0.0], [0.0, 11.305, 0.0], [0.0, 0.0, 11.305]], "sites_fractional": [["O", 0.425, 0.9372, 0.2056], ["O", 0.7497, 0.8979, 0.5699], ["O", 0.3319, 0.5499, 0.9845], ["O", 0.6936, 0.2925, 0.5774], ["Al", 0.4091, 0.0876, 0.5335], ["O", 0.5924, 0.9798, 0.0333], ["Al", 0.8126, 0.5007, 0.8181], ["O", 0.7587, 0.3782, 0.1548], ["Al", 0.5773, 0.05, 0.7616], ["O", 0.9994, 0.074, 0.2188], ["O", 0.4797, 0.3991, 0.1845], ["O", 0.3815, 0.2924, 0.9974], ["Al", 0.0468, 0.9467, 0.8851], ["O", 0.1119, 0.0895, 0.4366], ["Al", 0.6275, 0.42, 0.2261], ["O", 0.2855, 0.0954, 0.6245], ["Al", 0.809, 0.0466, 0.9233], ["Al", 0.3674, 0.4349, 0.5331], ["Al", 0.325, 0.2062, 0.728], ["Al", 0.923, 0.6692, 0.0517], ["Al", 0.7252, 0.6329, 0.377], ["Sr", 0.2762, 0.4901, 0.7754], ["Al", 0.776, 0.2918, 0.0206], ["Al", 0.3598, 0.4218, 0.0836], ["O", 0.0774, 0.6885, 0.9945], ["Al", 0.6141, 0.8661, 0.5081], ["Al", 0.9187, 0.4026, 0.1716], ["O", 0.623, 0.7451, 0.4021], ["Al", 0.2318, 0.7348, 0.2902], ["O", 0.7734, 0.7136, 0.0859], ["O", 0.3762, 0.7568, 0.3518], ["Al", 0.6367, 0.1665, 0.5119], ["O", 0.5779, 0.7852, 0.1539], ["O", 0.3907, 0.8082, 0.9712], ["O", 0.4928, 0.1789, 0.4345], ["O", 0.7546, 0.1177, 0.4243], ["Al", 0.5032, 0.2902, 0.8963], ["Al", 0.2758, 0.1764, 0.9792], ["O", 0.5773, 0.951, 0.375], ["O", 0.8848, 0.7211, 0.5977], ["O", 0.1583, 0.874, 0.2605], ["O", 0.9439, 0.8965, 0.3895], ["Al", 0.5107, 0.8219, 0.2898], ["Al", 0.4477, 0.0604, 0.3008], ["O", 0.756, 0.526, 0.4882], ["O", 0.8694, 0.6728, 0.3336], ["O", 0.0319, 0.1912, 0.6485], ["O", 0.3721, 0.1848, 0.2477], ["O", 0.1603, 0.983, 0.7857], ["O", 0.6567, 0.5693, 0.2506], ["O", 0.7192, 0.0836, 0.8074], ["Al", 0.0655, 0.9877, 0.329], ["Al", 0.4433, 0.8007, 0.7295], ["O", 0.5995, 0.3664, 0.3682], ["O", 0.8873, 0.619, 0.8961], ["O", 0.9059, 0.4681, 0.6982], ["O", 0.1079, 0.5041, 0.8964], ["O", 0.7985, 0.8988, 0.9587], ["O", 0.9765, 0.3987, 0.3149], ["Sr", 0.7666, 0.7872, 0.7775], ["Al", 0.0394, 0.6466, 0.8418], ["Al", 0.0093, 0.1408, 0.0824], ["Sr", 0.1757, 0.2681, 0.2782], ["O", 0.9432, 0.2868, 0.0701], ["Al", 0.4511, 0.3007, 0.3211], ["O", 0.3432, 0.3789, 0.3943], ["Al", 0.1485, 0.6299, 0.5354], ["O", 0.2144, 0.4367, 0.1356], ["O", 0.5629, 0.593, 0.005], ["O", 0.472, 0.8216, 0.5746], ["O", 0.2086, 0.7901, 0.5399], ["O", 0.6003, 0.1191, 0.2295], ["O", 0.227, 0.2297, 0.8406], ["O", 0.3625, 0.9852, 0.4292], ["Sr", 0.9123, 0.2734, 0.5026], ["O", 0.2762, 0.5508, 0.5668], ["Al", 0.9034, 0.8652, 0.5408], ["Al", 0.1133, 0.0732, 0.5956], ["Al", 0.438, 0.6581, 0.9475], ["Al", 0.7092, 0.8669, 0.0821], ["O", 0.7794, 0.1323, 0.0519], ["O", 0.1527, 0.9088, 0.9957], ["O", 0.463, 0.6539, 0.7853], ["Al", 0.8854, 0.818, 0.2691], ["Al", 0.8869, 0.569, 0.5833], ["O", 0.1373, 0.6397, 0.365], ["Al", 0.4443, 0.9308, 0.0524], ["O", 0.158, 0.1768, 0.0728], ["Al", 0.6413, 0.4194, 0.5107], ["O", 0.9665, 0.0722, 0.9357], ["O", 0.3518, 0.033, 0.9686], ["O", 0.5541, 0.061, 0.6028], ["Al", 0.1737, 0.5609, 0.0426], ["Al", 0.6252, 0.1241, 0.0789], ["O", 0.2242, 0.6887, 0.1447], ["Al", 0.1348, 0.8293, 0.692], ["O", 0.4707, 0.1682, 0.7974], ["O", 0.613, 0.2573, 0.0004], ["Al", 0.7032, 0.031, 0.3106], ["O", 0.7681, 0.9175, 0.2238], ["O", 0.4989, 0.4198, 0.821], ["Sr", 0.0186, 0.3017, 0.83], ["O", 0.0115, 0.5402, 0.4974], ["Al", 0.3429, 0.8381, 0.483], ["O", 0.8061, 0.3707, 0.8955], ["O", 0.9644, 0.5498, 0.1504], ["O", 0.6965, 0.5755, 0.7474], ["Al", 0.6402, 0.6479, 0.1186], ["O", 0.5188, 0.4881, 0.5794], ["Al", 0.1225, 0.8068, 0.1077], ["Al", 0.5521, 0.5302, 0.7329], ["O", 0.0316, 0.9305, 0.6081], ["O", 0.9703, 0.7968, 0.1442], ["O", 0.5466, 0.8994, 0.7858], ["Al", 0.001, 0.5602, 0.3366], ["O", 0.3437, 0.3285, 0.6415], ["O", 0.0074, 0.8144, 0.8141], ["O", 0.1114, 0.6623, 0.6976], ["O", 0.2936, 0.8222, 0.7615], ["Al", 0.2735, 0.9156, 0.8894]]}, "structure_after_r2scan": {"lattice_angstrom": [[11.046, 0.073, -0.22], [0.073, 11.085, 0.088], [-0.22, 0.088, 11.689]], "sites_fractional": [["O", 0.4213, 0.9388, 0.2176], ["O", 0.7518, 0.9041, 0.5671], ["O", 0.3239, 0.5494, 0.9891], ["O", 0.7038, 0.2866, 0.5694], ["Al", 0.3968, 0.1168, 0.5367], ["O", 0.6099, 0.9636, 0.0418], ["Al", 0.8063, 0.5143, 0.8193], ["O", 0.7537, 0.3804, 0.1493], ["Al", 0.5718, 0.0491, 0.7566], ["O", 0.0001, 0.0747, 0.2066], ["O", 0.4745, 0.3999, 0.1854], ["O", 0.3768, 0.2883, 0.9957], ["Al", 0.0765, 0.9724, 0.8879], ["O", 0.0987, 0.1008, 0.424], ["Al", 0.6262, 0.4213, 0.2253], ["O", 0.2689, 0.0606, 0.623], ["Al", 0.8161, 0.0504, 0.9163], ["Al", 0.3641, 0.4054, 0.5385], ["Al", 0.2975, 0.1696, 0.7328], ["Al", 0.9175, 0.6815, 0.0369], ["Al", 0.7254, 0.6287, 0.3748], ["Sr", 0.2668, 0.4775, 0.7913], ["Al", 0.7707, 0.2969, 0.0177], ["Al", 0.3522, 0.4158, 0.0809], ["O", 0.0748, 0.7043, 0.9901], ["Al", 0.6128, 0.8647, 0.5076], ["Al", 0.9162, 0.4142, 0.1626], ["O", 0.6223, 0.7415, 0.4058], ["Al", 0.2268, 0.7287, 0.2974], ["O", 0.7646, 0.7177, 0.0785], ["O", 0.3704, 0.7595, 0.3641], ["Al", 0.6422, 0.1572, 0.5105], ["O", 0.5473, 0.7733, 0.162], ["O", 0.3992, 0.8022, 0.975], ["O", 0.4998, 0.1796, 0.427], ["O", 0.7598, 0.1122, 0.4213], ["Al", 0.4894, 0.2817, 0.892], ["Al", 0.2728, 0.1655, 0.9651], ["O", 0.5776, 0.9517, 0.377], ["O", 0.893, 0.724, 0.5955], ["O", 0.1532, 0.8723, 0.2652], ["O", 0.9476, 0.8955, 0.39], ["Al", 0.5046, 0.8176, 0.2981], ["Al", 0.4426, 0.0626, 0.3096], ["O", 0.7564, 0.5269, 0.4913], ["O", 0.8755, 0.665, 0.3345], ["O", 0.0397, 0.1939, 0.6391], ["O", 0.3673, 0.1896, 0.251], ["O", 0.2113, 0.0491, 0.8447], ["O", 0.6626, 0.5723, 0.2463], ["O", 0.7209, 0.0748, 0.8004], ["Al", 0.0621, 0.9918, 0.3218], ["Al", 0.437, 0.8027, 0.7277], ["O", 0.6013, 0.3759, 0.3667], ["O", 0.8824, 0.6439, 0.8824], ["O", 0.9001, 0.4747, 0.7079], ["O", 0.0957, 0.5106, 0.8998], ["O", 0.8265, 0.8997, 0.9555], ["O", 0.9716, 0.4131, 0.3063], ["Sr", 0.7625, 0.8056, 0.7706], ["Al", 0.0434, 0.6584, 0.8436], ["Al", 0.0075, 0.1463, 0.0745], ["Sr", 0.1708, 0.2663, 0.2643], ["O", 0.9404, 0.2928, 0.0714], ["Al", 0.4492, 0.3061, 0.3207], ["O", 0.34, 0.3812, 0.3951], ["Al", 0.1551, 0.6181, 0.5496], ["O", 0.2064, 0.4297, 0.1321], ["O", 0.5662, 0.5851, 0.0021], ["O", 0.474, 0.821, 0.578], ["O", 0.2204, 0.7774, 0.5531], ["O", 0.6059, 0.1203, 0.2209], ["O", 0.2328, 0.2668, 0.8277], ["O", 0.3577, 0.9992, 0.4349], ["Sr", 0.9144, 0.2716, 0.4873], ["O", 0.2646, 0.5108, 0.5877], ["Al", 0.9068, 0.8692, 0.5374], ["Al", 0.1114, 0.0761, 0.5737], ["Al", 0.435, 0.6491, 0.9442], ["Al", 0.7436, 0.8769, 0.0772], ["O", 0.7839, 0.1297, 0.0427], ["O", 0.1664, 0.9127, 0.0047], ["O", 0.4465, 0.6504, 0.784], ["Al", 0.8939, 0.812, 0.2729], ["Al", 0.8856, 0.5691, 0.5902], ["O", 0.1399, 0.636, 0.384], ["Al", 0.4629, 0.908, 0.0772], ["O", 0.1577, 0.1774, 0.0585], ["Al", 0.6405, 0.4167, 0.5101], ["O", 0.9728, 0.0882, 0.9245], ["O", 0.38, 0.031, 0.997], ["O", 0.5492, 0.0683, 0.6042], ["Al", 0.1483, 0.5568, 0.0494], ["Al", 0.6242, 0.1181, 0.0747], ["O", 0.2099, 0.6801, 0.1578], ["Al", 0.1436, 0.8223, 0.6874], ["O", 0.4555, 0.1517, 0.8032], ["O", 0.6097, 0.2511, 0.9909], ["Al", 0.7027, 0.0287, 0.3086], ["O", 0.7696, 0.9101, 0.2274], ["O", 0.4886, 0.4107, 0.8105], ["Sr", 0.0098, 0.3056, 0.8208], ["O", 0.0124, 0.5277, 0.5127], ["Al", 0.3409, 0.8487, 0.4867], ["O", 0.7991, 0.3839, 0.8992], ["O", 0.971, 0.5484, 0.11], ["O", 0.6842, 0.586, 0.7439], ["Al", 0.6312, 0.6517, 0.1167], ["O", 0.5137, 0.4723, 0.5824], ["Al", 0.1219, 0.8096, 0.109], ["Al", 0.5409, 0.5271, 0.7289], ["O", 0.0426, 0.9323, 0.6024], ["O", 0.9654, 0.7982, 0.1444], ["O", 0.5481, 0.8953, 0.7844], ["Al", 0.0032, 0.5567, 0.3632], ["O", 0.3574, 0.2596, 0.607], ["O", 0.0413, 0.8437, 0.8072], ["O", 0.1146, 0.6597, 0.7039], ["O", 0.2898, 0.8458, 0.769], ["Al", 0.2998, 0.9206, 0.9113]]}, "run_times": ["r²SCAN and HSE06 on the channel's crystal in our DFT code (8 atoms): 8 s on 16 vCPUs (Intel Xeon).", "melt and quench of the insulator on the channel with PET-MAD, 10 runs (295 atoms): 762 to 1,930 s each on 16 vCPUs (AMD EPYC, Intel Xeon).", "r²SCAN relaxation of the stack in our DFT code, 10 runs (391 atoms): 172 to 510 s each on 16 vCPUs (AMD EPYC, Intel Xeon).", "melt, quench and vibrations of the glass with PET-MAD, on its energy's gradient, 6 runs (120 atoms): 3,683 to 3,813 s each on 4 vCPUs (AMD EPYC).", "r²SCAN relaxation of the glass in our DFT code, 6 runs (120 atoms): 91 to 469 s each on 16 vCPUs (AMD EPYC, Intel Xeon).", "levels of the glass in our DFT code, once with HSE06 and twice with dielectric-dependent PBE0, 6 runs (120 atoms): 153 to 472 s each on 16 vCPUs (AMD EPYC, Intel Xeon)."]}